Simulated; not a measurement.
{"formula": "AgMgInSe3", "space_group": "Cm", "property": "Pockels effect", "method": {"name": "r²SCAN perturbation theory for χ⁽²⁾, the Raman tensors and the Born charges, and r²SCAN+rVV10 finite displacements for the vibrations at Γ, in a clamped cell at 0 K and at low optical frequency", "program": "The DFT code, with our own scripts for combining those by Veithen, Gonze and Ghosez's formula", "known_error": "The error of these figures isn't known, since our tests against measurement counted no such run."}, "notes": ["The remaining notes are on the crystal's structure and ground state.", "r²SCAN+rVV10 puts Cu's and Ag's filled d levels too high, so such a compound's gap is typically 0.6 to 1.1 eV too narrow, and can close."], "values": {"largest_r_pm_per_V": null, "largest_n3r_pm_per_V": null, "largest_n3r_over_the_permittivity_along_the_field_pm_per_V": null}, "structure": {"cell": {"a": 14.105, "b": 4.231, "c": 6.042, "beta": 115.62}, "sites": [["Ag", "2a", 0, 0, 0], ["Mg", "2a", 0.3367, 0, 0.3397], ["In", "2a", 0.6652, 0, 0.652], ["Se", "2a", 0.1716, 0, 0.9194], ["Se", "2a", 0.4973, 0, 0.2547], ["Se", "2a", 0.8312, 0, 0.5721]], "relaxed_in": "r²SCAN+rVV10", "starting_structure": "a calculated one, made by putting other elements into a structure from the Materials Project or the Crystallography Open Database and relaxing it with the learned potential PET-OMat"}, "ground_state": {"method": "r²SCAN+rVV10", "program": "dft", "energy_above_hull_meV_per_atom": 26, "magnetic_order": "none"}, "notes_on_the_results": {"notes": ["This run failed a check, so its figures are only in these notes, as calculated, and aren't given as values. In r²SCAN+rVV10 the least direct gap is only 0.70 eV, just under our limit of 0.7 eV, below which a response of third order depends strongly on the gap, and may not be converged.", "The electrons' response keeps r²SCAN's own gap, which is about 0.7 eV on its k-mesh, though a mesh can miss the band edges. The cell is clamped, as above its acoustic resonances, so the part that a piezoelectric strain adds is left out.", "r in pm/V, with its electrons' and its ions' parts in brackets, and x along a, y along b and z normal to both: r₁₁ = −4.78 (−3.90, −0.88), r₃₁ = +2.78 (+1.59, +1.19), r₅₁ = +2.30 (+1.67, +0.62), r₅₃ = +2.24 (+1.63, +0.61), r₂₃ = −2.01 (−0.03, −1.98), r₁₃ = +1.96 (+1.70, +0.26), and the other independent entries are smaller.", "The largest coefficient for any polarisation of the light and direction of the field is 5.48 pm/V, for light polarised at θ = 77° from z and φ = 180° from x, and a field at θ = 81° from z and φ = 180° from x. The clamped permittivity along that field is 8.62.", "Of that coefficient, taken as positive, the electrons give +4.45 pm/V and the ions +1.03. The ions' largest parts come from the vibrations at 208 cm⁻¹ (−1.05 pm/V, with its kinetic energy 61% on Se and 37% on In), 131 cm⁻¹ (+0.83 pm/V, with 50% on Se, 28% on Ag and 15% on In) and 179 cm⁻¹ (+0.51 pm/V, with 91% on Se).", "The electrons' refractive index n at low frequency is 2.495 for light polarised at θ = 83° from z and φ = 180° from x; 2.528 at θ = 7° from z and φ = 0° from x; 2.552 along b (x lies along a, and z is normal to a and b). A field E changes the refractive index n by −n³rE/2.", "The product n³r reaches 85.1 pm/V, for about the same light and field as r.", "The ratio of n³r to the clamped permittivity along the field reaches 9.87 pm/V, for about the same light and field as r."]}, "run_times": {"this_property": ["r²SCAN DFPT Raman tensors and χ⁽²⁾ with their ground state (6 atoms, 144 k-points, 700-point k-mesh for the density and further k-points of its own for the field's response): 7.5 min on 16 vCPUs (AMD EPYC).", "r²SCAN+rVV10 finite-difference Γ-point phonons with their ground state (6 atoms, 243 k-points): 2.0 min on 16 vCPUs (AMD EPYC).", "r²SCAN DFPT permittivity and Born charges with their ground state (6 atoms, 243 k-points, further k-points of its own for the field's response): 55 s on 16 vCPUs (AMD EPYC).", "Together these used 2.8 vCPU-hours."]}}